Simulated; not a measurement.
{"material": "amorphous SiO₂/largely crystalline HfO₂ with an oxide layer of 50% Eu and 50% Nb", "family": "dipole layers between amorphous silica and largely crystalline hafnia", "design": {"dopant": "Eu", "codopant": "Nb", "share": 50}, "added_cations_1e14_per_cm2": {"Eu": 3.63, "Nb": 3.63}, "method": "Learned potentials made this structure. NEP89 quenched the two films, and PET-MAD relaxed them, and then, with every mass set to 25 u, melted the middle of the stack at 5000 K, held it at 3200 K for 4.5 ps, cooled it to 1400 K in 9 ps and then to 100 K, and relaxed it. r²SCAN in VASP at 420 eV (PAW, Γ point, dipole correction) then relaxed it for up to 12 steps, towards 0.12 eV/Å. Atoms tagged 0 stayed where the potentials put them, and those tagged 2 moved as one body. A threshold shift is the vacuum step of a blank, which is the same stack with a layer of HfO₂, less this stack's. The learned potential is poor for open 4f shells, so it melted Y in place of Eu, and only the DFT relaxation tells the two apart. There Eu is trivalent, with its 4f electrons held in the core, so their levels are left out of the gap. Our DFT code has no PAW file of Eu, Gd or Yb with 4f in the core, so VASP calculated these cells. The undoped ones are our DFT code's.", "check_against_measurements": "This method missed its check: for six elements, differences between mean shifts were 0.32 V off, where 0.25 was allowed and predicting no change gives 0.44. That supports a large change's direction, and not its size. The other quantities are unchecked. No measured shift was compared for Eu. No measured shift was compared for Nb.", "limits": "There is no silicon channel, gate metal or fixed charge, and the layer was put at the interface by hand. The potentials have no explicit long-range electrostatics. PET-MAD's energies favour large dipoles more than r²SCAN's do, so it probably exaggerates differences between layers. The slab's free faces can set its gap. The melt's height is fixed by an assumed volume for each oxide, which the added thickness mostly repeats.", "note": "This is one small glass. Its step scatters from glass to glass by 0.6 to 1.2 V, depending on the layer, so only the mean of many is a prediction. A state's shares are of its weight inside VASP's PAW spheres, and another division would give other shares.", "zero_of_the_shifts": "The blank only adds HfO₂ to HfO₂, which should shift nothing, yet its vacuum step lies 0.26 ± 0.05 V from that of the stack with no layer, for an unknown cause. So the zero of these shifts is unsure by about that much, and those from the blank were mostly more negative than the measured ones. This layer's mean shift is negative from the blank and positive from the stack with no layer, so the calculation doesn't show which way it moves a threshold.", "threshold_shift_of_all_cells_V": {"mean": -0.213, "standard_error": 0.067, "cells": 127, "mean_from_the_stack_with_no_layer": 0.052}, "r2SCAN": {"vacuum_step_hafnia_less_silica_eV": -0.797, "slab_gap_eV": 3.022, "highest_filled_state_shares": {"O": 0.9, "Si": 0.0, "Hf": 0.09, "Eu": 0.0, "Nb": 0.0}, "lowest_empty_state_shares": {"O": 0.17, "Si": 0.02, "Hf": 0.01, "Eu": 0.02, "Nb": 0.79}, "threshold_shift_V": -0.21, "largest_force_left_eV_per_angstrom": 0.291, "dopants": {"Eu": {"effective_coordination_number": 5.09, "oxygen_bond_angstrom": 2.302, "share_of_its_oxygens_on_Si": 0.47, "share_of_its_oxygens_on_Hf": 0.37}, "Nb": {"effective_coordination_number": 4.63, "oxygen_bond_angstrom": 1.942, "share_of_its_oxygens_on_Si": 0.3, "share_of_its_oxygens_on_Hf": 0.55}}, "Si_O_Si_bridges": 41, "oxygens_on_one_Si": 14, "O_O_bonds": 0}, "structure_from_the_learned_potentials": {"cell_angstrom": [10.5, 10.5, 30.0], "elements": "O Si O Si O O O O O O Si O Si O O O O Si O Si O O O Si O O Si O O O O Si Si Si O O Si O Si O O O O O O O Si Si Si O Si O Si Si O Si O O O O Si O Si Si O O O O O O Si O O Hf O O Hf Hf Hf Hf O Hf O O Hf O Hf Hf Hf Hf O Hf O O O Hf O O Hf Hf O O O O O O O O O O O Hf Hf O O O O O Hf O Hf Hf O Hf Hf O O O Hf O O O O O O O Hf O O O O O O O Eu O O O Nb O Eu O O Eu O Eu O O Nb O O O Nb O Nb O O O", "tags": "011100111010010010100100011001100000111000110001110100000111101111111011211212222112122221111221122112222122121211212221211211122221121111121211111111111111111111111111", "positions_angstrom": [[3.092, 1.121, 7.846], [0.864, 9.286, 10.74], [5.327, 5.752, 10.027], [6.774, 10.39, 10.846], [2.183, 6.984, 6.055], [3.866, 6.94, 8.096], [1.711, 2.128, 9.943], [10.274, 8.215, 10.118], [3.088, 1.383, 12.098], [9.058, 6.115, 8.764], [4.552, 0.911, 12.686], [5.565, 9.463, 7.688], [1.804, 0.98, 8.812], [0.308, 5.622, 10.616], [3.583, 2.873, 6.032], [0.832, 9.074, 6.694], [9.21, 3.024, 10.822], [8.568, 6.41, 7.254], [1.784, 10.05, 9.651], [7.041, 9.083, 8.25], [3.903, 4.361, 8.329], [1.768, 8.507, 11.856], [1.005, 6.893, 8.367], [4.42, 4.039, 6.815], [9.868, 6.897, 6.365], [7.372, 5.802, 11.69], [4.687, 3.748, 13.741], [9.535, 0.22, 5.686], [8.294, 2.97, 8.315], [9.587, 4.191, 13.228], [5.326, 0.353, 11.345], [8.001, 0.454, 6.218], [0.483, 0.132, 6.42], [3.167, 1.306, 6.241], [6.786, 10.088, 5.48], [8.024, 4.979, 6.631], [1.767, 5.459, 11.328], [0.038, 3.365, 18.566], [10.311, 2.753, 17.069], [7.524, 7.674, 7.496], [7.779, 2.079, 6.04], [0.487, 0.898, 7.867], [6.899, 9.114, 9.847], [8.882, 1.533, 13.011], [7.997, 10.326, 7.748], [5.934, 3.531, 7.022], [3.774, 6.914, 6.451], [7.9, 2.709, 9.907], [1.995, 2.399, 11.518], [4.622, 10.339, 13.858], [7.532, 3.424, 6.964], [5.08, 4.689, 12.462], [3.947, 5.738, 9.202], [5.308, 9.598, 6.091], [4.627, 8.132, 5.74], [0.841, 7.464, 6.843], [4.285, 0.281, 5.674], [7.548, 1.14, 10.184], [7.53, 9.754, 12.178], [10.474, 10.361, 11.582], [9.642, 2.829, 12.368], [4.343, 5.45, 5.987], [10.373, 6.71, 9.496], [6.127, 4.957, 11.198], [6.642, 3.567, 10.463], [1.458, 6.119, 12.822], [2.344, 3.983, 11.6], [2.819, 6.098, 10.31], [5.38, 4.173, 15.163], [1.712, 0.873, 5.609], [1.103, 7.761, 13.162], [3.144, 3.677, 14.361], [3.852, 3.142, 22.513], [7.004, 8.333, 18.763], [10.024, 6.275, 15.141], [9.053, 8.388, 24.467], [8.976, 10.175, 16.773], [10.349, 3.137, 24.096], [2.438, 8.39, 22.995], [5.101, 3.138, 24.097], [6.573, 10.138, 22.705], [6.758, 5.008, 19.117], [9.2, 1.607, 17.113], [9.102, 6.637, 22.51], [9.561, 10.114, 20.534], [9.052, 1.39, 24.467], [10.349, 6.637, 24.095], [10.351, 10.137, 24.096], [7.686, 1.388, 22.992], [1.495, 4.923, 18.886], [3.245, 8.421, 20.786], [6.889, 1.136, 19.021], [3.842, 1.523, 16.552], [9.101, 10.137, 22.51], [3.804, 8.391, 24.471], [9.485, 6.775, 20.507], [2.784, 6.532, 18.724], [3.803, 4.894, 24.472], [2.437, 4.891, 22.996], [3.834, 3.118, 20.364], [9.915, 4.002, 16.149], [0.994, 4.888, 24.518], [3.803, 1.391, 24.47], [9.053, 4.889, 24.468], [1.324, 6.64, 22.707], [2.581, 0.096, 18.871], [9.103, 3.138, 22.509], [6.246, 8.387, 24.516], [6.871, 0.24, 17.078], [6.575, 3.137, 22.707], [1.239, 2.139, 16.493], [5.101, 10.137, 24.097], [3.73, 3.65, 16.568], [0.095, 8.406, 20.382], [6.245, 1.388, 24.518], [5.732, 9.779, 19.491], [1.324, 3.138, 22.708], [1.324, 10.14, 22.707], [7.688, 4.888, 22.992], [7.636, 3.088, 18.982], [2.436, 1.389, 22.996], [3.962, 6.535, 20.332], [5.947, 7.901, 17.014], [7.686, 8.388, 22.992], [3.92, 10.281, 20.357], [4.106, 6.623, 15.546], [0.006, 4.994, 20.374], [3.852, 10.139, 22.512], [5.1, 6.637, 24.096], [6.573, 6.637, 22.705], [3.853, 6.641, 22.512], [7.942, 4.86, 20.864], [7.98, 8.383, 20.855], [0.995, 8.388, 24.52], [8.234, 6.594, 18.959], [7.85, 1.263, 20.829], [9.306, 3.132, 20.322], [5.166, 4.632, 20.338], [2.62, 4.891, 20.793], [0.995, 1.387, 24.52], [2.11, 4.915, 16.576], [6.245, 4.887, 24.518], [2.841, 1.416, 20.983], [2.928, 3.439, 18.582], [5.112, 10.112, 15.899], [5.762, 6.931, 19.552], [5.141, 4.81, 17.559], [3.159, 9.414, 16.52], [9.182, 6.29, 16.81], [1.644, 8.02, 14.608], [2.289, 7.303, 16.54], [9.968, 8.116, 13.002], [0.228, 6.32, 17.896], [0.957, 4.396, 14.655], [0.707, 2.361, 12.506], [8.616, 6.236, 13.3], [0.51, 10.012, 17.01], [7.537, 5.327, 17.063], [5.797, 6.158, 16.065], [8.63, 8.108, 16.976], [10.364, 1.411, 20.419], [8.434, 10.022, 18.853], [9.146, 10.137, 12.966], [5.09, 1.692, 19.679], [2.184, 0.417, 17.139], [5.217, 2.279, 13.274], [7.035, 6.519, 14.727], [8.909, 9.968, 14.781]]}, "structure_after_r2SCAN": {"cell_angstrom": [10.5, 10.5, 30.0], "elements": "O Si O Si O O O O O O Si O Si O O O O Si O Si O O O Si O O Si O O O O Si Si Si O O Si O Si O O O O O O O Si Si Si O Si O Si Si O Si O O O O Si O Si Si O O O O O O Si O O Hf O O Hf Hf Hf Hf O Hf O O Hf O Hf Hf Hf Hf O Hf O O O Hf O O Hf Hf O O O O O O O O O O O Hf Hf O O O O O Hf O Hf Hf O Hf Hf O O O Hf O O O O O O O Hf O O O O O O O Eu O O O Nb O Eu O O Eu O Eu O O Nb O O O Nb O Nb O O O", "tags": "011100111010010010100100011001100000111000110001110100000111101111111011211212222112122221111221122112222122121211212221211211122221121111121211111111111111111111111111", "positions_angstrom": [[3.092, 1.121, 7.846], [0.908, 9.288, 10.696], [5.356, 5.77, 9.981], [6.853, 10.374, 10.837], [2.183, 6.984, 6.055], [3.866, 6.94, 8.096], [1.772, 2.116, 9.96], [10.285, 8.225, 10.112], [3.233, 1.447, 12.114], [9.058, 6.115, 8.764], [4.714, 0.938, 12.626], [5.565, 9.463, 7.688], [1.804, 0.98, 8.812], [0.298, 5.666, 10.657], [3.583, 2.873, 6.032], [0.832, 9.074, 6.694], [9.304, 3.006, 10.805], [8.568, 6.41, 7.254], [1.814, 10.03, 9.588], [7.041, 9.083, 8.25], [3.903, 4.361, 8.329], [1.879, 8.53, 11.76], [1.005, 6.893, 8.367], [4.42, 4.039, 6.815], [9.868, 6.897, 6.365], [7.517, 5.839, 11.552], [4.993, 3.744, 13.662], [9.535, 0.22, 5.686], [8.294, 2.97, 8.315], [9.79, 4.15, 13.189], [5.387, 0.354, 11.248], [8.001, 0.454, 6.218], [0.483, 0.132, 6.42], [3.167, 1.306, 6.241], [6.786, 10.088, 5.48], [8.024, 4.979, 6.631], [1.769, 5.47, 11.341], [0.587, 3.337, 18.498], [10.756, 2.727, 17.028], [7.524, 7.674, 7.496], [7.779, 2.079, 6.04], [0.487, 0.898, 7.867], [6.949, 9.099, 9.841], [8.902, 1.553, 13.003], [7.997, 10.326, 7.748], [5.934, 3.531, 7.022], [3.774, 6.914, 6.451], [7.974, 2.697, 9.909], [2.07, 2.371, 11.536], [4.83, 10.351, 13.774], [7.532, 3.424, 6.964], [5.24, 4.724, 12.389], [3.947, 5.738, 9.202], [5.308, 9.598, 6.091], [4.627, 8.132, 5.74], [0.841, 7.464, 6.843], [4.285, 0.281, 5.674], [7.643, 1.126, 10.199], [7.579, 9.714, 12.176], [10.53, 10.392, 11.504], [9.751, 2.781, 12.35], [4.343, 5.45, 5.987], [10.368, 6.72, 9.494], [6.245, 5.004, 11.109], [6.723, 3.585, 10.416], [1.559, 6.188, 12.808], [2.276, 3.986, 11.686], [2.817, 6.047, 10.297], [5.752, 4.165, 15.045], [1.712, 0.873, 5.609], [1.294, 7.844, 13.133], [3.485, 3.652, 14.323], [4.514, 3.093, 22.369], [7.548, 8.284, 18.688], [10.454, 6.269, 15.066], [9.714, 8.34, 24.324], [9.491, 10.126, 16.714], [11.011, 3.089, 23.952], [3.1, 8.341, 22.851], [5.763, 3.089, 23.953], [7.235, 10.089, 22.561], [7.312, 4.954, 19.038], [9.683, 1.55, 17.16], [9.763, 6.588, 22.366], [10.145, 10.07, 20.388], [9.714, 1.342, 24.323], [11.011, 6.588, 23.951], [11.012, 10.088, 23.952], [8.348, 1.339, 22.848], [2.043, 4.889, 18.801], [3.845, 8.374, 20.664], [7.471, 1.116, 18.89], [4.293, 1.542, 16.427], [9.763, 10.088, 22.366], [4.465, 8.342, 24.327], [10.082, 6.73, 20.353], [3.305, 6.492, 18.64], [4.465, 4.846, 24.328], [3.099, 4.842, 22.852], [4.408, 3.058, 20.22], [10.271, 3.996, 16.165], [1.655, 4.839, 24.374], [4.465, 1.342, 24.326], [9.715, 4.841, 24.324], [1.986, 6.591, 22.563], [3.144, 0.023, 18.755], [9.765, 3.089, 22.365], [6.908, 8.338, 24.372], [7.374, 0.253, 17.013], [7.236, 3.089, 22.563], [1.643, 2.154, 16.331], [5.762, 10.088, 23.953], [4.145, 3.65, 16.482], [0.67, 8.372, 20.206], [6.907, 1.339, 24.374], [6.325, 9.75, 19.426], [1.986, 3.089, 22.564], [1.986, 10.091, 22.564], [8.349, 4.839, 22.848], [8.196, 3.074, 18.885], [3.098, 1.34, 22.852], [4.524, 6.48, 20.205], [6.414, 7.92, 16.962], [8.348, 8.34, 22.848], [4.511, 10.225, 20.224], [4.46, 6.664, 15.477], [0.592, 4.957, 20.296], [4.514, 10.09, 22.368], [5.762, 6.588, 23.952], [7.235, 6.589, 22.561], [4.514, 6.592, 22.368], [8.537, 4.824, 20.739], [8.59, 8.323, 20.724], [1.657, 8.34, 24.376], [8.767, 6.526, 18.854], [8.468, 1.237, 20.7], [9.882, 3.067, 20.215], [5.725, 4.578, 20.202], [3.217, 4.832, 20.673], [1.657, 1.338, 24.376], [2.518, 4.886, 16.538], [6.907, 4.838, 24.374], [3.463, 1.362, 20.847], [3.434, 3.375, 18.475], [5.655, 10.038, 15.758], [6.316, 6.881, 19.449], [5.556, 4.799, 17.454], [3.654, 9.409, 16.407], [9.637, 6.216, 16.762], [1.95, 8.174, 14.509], [2.595, 7.369, 16.484], [10.162, 8.196, 13.006], [0.712, 6.307, 17.877], [1.294, 4.319, 14.576], [0.789, 2.214, 12.516], [8.897, 6.226, 13.134], [1.002, 9.967, 16.849], [7.936, 5.318, 16.97], [6.162, 6.175, 16.007], [9.1, 8.084, 16.904], [10.95, 1.354, 20.259], [8.963, 9.962, 18.746], [9.226, 10.153, 12.926], [5.656, 1.672, 19.48], [2.702, 0.434, 17.025], [5.481, 2.284, 13.135], [7.358, 6.552, 14.606], [9.088, 9.979, 14.767]]}, "run_times": ["melt and quench of 2 cells with the learned potential PET-MAD, 64 runs (168 atoms): 2,501 to 6,194 s each on 4 vCPUs (AMD EPYC, Intel Xeon).", "r²SCAN relaxation in VASP, 128 runs (168 atoms): 1,434 to 18,487 s each on 16 vCPUs (AMD EPYC, Intel Xeon).", "HSE06 single point in VASP, 4 runs (168 atoms): 1,682 to 2,807 s each on 16 vCPUs (AMD EPYC, Intel Xeon)."]}